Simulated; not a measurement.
{"formula": "TaZn2Ga", "space_group": "P4/mmm", "property": "plasma frequency and Fermi velocity", "method": {"name": "r²SCAN", "program": "The DFT code and BoltzTraP2 26.3.1", "known_error": "In our tests on 28 metals, its plasma frequencies missed the measured ones by 13% in the median and were mostly too high, most of all in the magnets Fe and FeSn, at 1.7 and 2.6 times the measured."}, "notes": ["BoltzTraP2 interpolated the bands from 308 irreducible k-points. The sums over the Fermi surface are at 300 K, without spin–orbit coupling. The plasma frequency is Drude's, unscreened. All electrons are taken to have one mean free path λ, which isn't calculated. Correlations that make electrons heavier are left out."], "values": {"plasma_frequency_eV": 5.36, "rms_fermi_velocity_1e5_m_per_s": 9.27, "resistivity_times_mean_free_path_1e-16_ohm_m2": 16.8, "lowest_plasma_frequency_eV": 5.18, "highest_plasma_frequency_eV": 5.44, "resistivity_times_mean_free_path_along_best_axis_1e-16_ohm_m2": 16.5, "resistivity_times_mean_free_path_along_worst_axis_1e-16_ohm_m2": 17.4}, "structure": {"cell": {"a": 3.868, "c": 3.969}, "sites": [["Ta", "1a", 0, 0, 0], ["Zn", "2e", 0, 0.5, 0.5], ["Ga", "1c", 0.5, 0.5, 0]], "relaxed_in": "r²SCAN", "starting_structure": "a calculated one from the Open Quantum Materials Database"}, "ground_state": {"method": "r²SCAN", "program": "dft", "energy_above_hull_meV_per_atom": 0, "magnetic_order": "none"}, "notes_on_the_results": {"notes": ["The plasma frequency is 5.44 eV in the ab plane and 5.18 along c, with a root mean square of 5.36. On their own k-mesh, these sums have 0.19 states per eV and atom at the Fermi level.", "The resistivity times λ is 16.5 × 10⁻¹⁶ Ω m² in the ab plane and 17.4 along c, with a harmonic mean of 16.8."]}, "run_times": {"this_property": ["r²SCAN single point with band energies, 3 runs (4 atoms, 686 k-points): from 8 s (bands at 128 k-points) to 13 s (bands at 320 k-points) on 4 vCPUs (AMD EPYC), summing to 33 s.", "BoltzTraP2, band interpolation and Boltzmann transport, 2 runs (4 atoms, 2 bands): 6 s (128 irreducible k-points) and 6 s (308 irreducible k-points) on 4 vCPUs (AMD EPYC).", "Together these used 3.0 vCPU-minutes."]}}